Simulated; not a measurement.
{"formula": "Tl2InP2S7", "space_group": "C2/m", "property": "electric field gradients and quadrupole couplings", "method": {"name": "r²SCAN+rVV10", "program": "dft", "known_error": "In our tests on 74 crystals, 83 quadrupole couplings of various elements lay typically 10% from the measured ones, and within 25% four times in five, though small ones can be far off."}, "notes": ["The gradients are for atoms at rest. Vzz is the tensor's principal value of largest size. A coupling is the size of eQVzz/h, for the isotope's tabulated quadrupole moment Q (Stone, IAEA, INDC(NDS)-0833, 2021). A site's number counts its element's sites in the structure's order.", "Spin–orbit coupling is left out, which can move the gradients at and beside Tl and In. In our tests it moved some heavy elements' by next to nothing, and Bi's in Bi₂Se₃ by over half.", "We haven't compared a gradient at Tl with measurement, so the known error doesn't cover it.", "The remaining notes are on the crystal's structure and ground state.", "The gap in r²SCAN+rVV10 is typically 20 to 30% too narrow, by our tests."], "caution": "Some of these results are doubtful; see the notes after them.", "structure": {"cell": {"a": 13.88, "b": 10.687, "c": 8.488, "beta": 109.22}, "sites": [["Tl", "8j", 0.1705, 0.2023, 0.643], ["In", "4g", 0, 0.3106, 0], ["P", "4i", 0.0645, 0, 0.9444], ["P", "4i", 0.3937, 0, 0.6742], ["S", "4i", 0.0064, 0, 0.6958], ["S", "4i", 0.2753, 0, 0.4628], ["S", "4i", 0.3554, 0, 0.8944], ["S", "8j", 0.0216, 0.3391, 0.3074], ["S", "8j", 0.1492, 0.1553, 0.0415]], "relaxed_in": "r²SCAN+rVV10", "starting_structure": "a guess, made by putting other elements into another crystal's structure, and relaxing or resizing it with learned potentials"}, "values": {"sites": {"Tl": {"Vzz_1e21_V_per_m2": 3.93, "asymmetry": 0.56}, "In": {"Vzz_1e21_V_per_m2": -7.87, "asymmetry": 0.24, "Vzz_axis": "along c (towards a neighbouring S)", "isotope": "115In", "quadrupole_coupling_size_MHz": 147, "highest_NQR_line_MHz": 24.4}, "P1": {"Vzz_1e21_V_per_m2": -1.42, "asymmetry": 0.66}, "P2": {"Vzz_1e21_V_per_m2": -2.58, "asymmetry": 0.56}, "S1": {"Vzz_1e21_V_per_m2": 17.8, "asymmetry": 0.15, "isotope": "33S", "quadrupole_coupling_size_MHz": 29.9, "highest_NQR_line_MHz": 15.0}, "S2": {"Vzz_1e21_V_per_m2": 18.0, "asymmetry": 0.03, "isotope": "33S", "quadrupole_coupling_size_MHz": 30.2, "highest_NQR_line_MHz": 15.1}, "S3": {"Vzz_1e21_V_per_m2": 15.9, "asymmetry": 0.03, "isotope": "33S", "quadrupole_coupling_size_MHz": 26.7, "highest_NQR_line_MHz": 13.4}, "S4": {"Vzz_1e21_V_per_m2": 16.7, "asymmetry": 0.62, "isotope": "33S", "quadrupole_coupling_size_MHz": 28.0, "highest_NQR_line_MHz": 14.9}, "S5": {"Vzz_1e21_V_per_m2": 16.5, "asymmetry": 0.83, "isotope": "33S", "quadrupole_coupling_size_MHz": 27.7, "highest_NQR_line_MHz": 15.4}}}, "ground_state": {"method": "r²SCAN+rVV10", "program": "dft", "energy_above_hull_meV_per_atom": 0, "magnetic_order": "none"}, "notes_on_the_results": {"notes": ["By Löwdin's projections, In's p orbital along the axis of Vzz holds 0.54 electrons, and the two across it 0.51 each on average. These counts move charge from anions to cations, so they compare only between sites with like neighbours, and to about 0.03 electron. In our tests an imbalance of under 0.2 electron followed the gradient poorly.", "Where the asymmetry is near 1, Vzz's sign and axis say little."]}, "run_times": {"this_property": ["r²SCAN+rVV10 single point with electric field gradients (24 atoms, 75 k-points): 19 s on 16 vCPUs (Intel Xeon).", "r²SCAN+rVV10 single point (24 atoms, 75 k-points): 38 s on 16 vCPUs (Intel Xeon).", "Together these used 15 vCPU-minutes."]}}